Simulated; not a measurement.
{"formula": "Sr2CeMgS5", "space_group": "Cmc2_1", "property": "band gap", "method": {"name": "HSE06, without phonons or spin–orbit coupling, but for the values that name the coupling", "program": "dft", "known_error": "In our three tests on gaps that end in an empty f level, HSE06 without spin–orbit coupling lay 0 to 1.1 eV above the measured optical gap."}, "notes": ["The change that spin–orbit coupling makes to the gap is from HSE06 made self-consistent with it.", "Coordinates of k are in the reciprocal axes of the conventional cell.", "The remaining notes are on the crystal's structure and ground state.", "r²SCAN leaves the 4f electron of trivalent Ce at the Fermi level, which can make an insulator a metal. A partly filled 4f shell has several states in r²SCAN, and a calculation can end in one that is up to 0.1 eV per atom above the lowest."], "caution": "The crystal's structure or ground state is in some doubt; see the notes after the results.", "values": {"band_gap_eV": 1.91, "gap_type": "indirect", "valence_top_at": "zone-boundary point k = (0, 1, 0)", "conduction_bottom_at": "zone-boundary point k = (0.5, 0.5, 0.5)", "least_direct_gap_eV": 2.2, "least_direct_gap_at": "zone-boundary point k = (0, 1, 0)", "band_gap_with_spin_orbit_eV": 1.82, "conduction_bottom_with_spin_orbit_at": "near k = (0.44, 0.89, 0)", "least_direct_gap_with_spin_orbit_eV": 2.05}, "structure": {"cell": {"a": 4.125, "b": 17.093, "c": 12.55}, "sites": [["Sr", "4a", 0, 0.1036, 0], ["Sr", "4a", 0, 0.1258, 0.3856], ["Ce", "4a", 0, 0.2136, 0.6753], ["Mg", "4a", 0, 0.4779, 0.2235], ["S", "4a", 0, 0.0579, 0.6338], ["S", "4a", 0, 0.2817, 0.0296], ["S", "4a", 0, 0.3052, 0.3152], ["S", "4a", 0, 0.3713, 0.6856], ["S", "4a", 0, 0.4979, 0.9107]], "relaxed_in": "r²SCAN", "starting_structure": "a calculated one from the Alexandria database"}, "ground_state": {"method": "r²SCAN", "program": "dft", "energy_above_hull_meV_per_atom": 45, "band_gap_eV": 1.08, "magnetic_order": "none"}, "notes_on_the_results": {"notes": ["The remaining notes are on the crystal's structure and ground state.", "Its Ce comes out tetravalent, with no moment, which is doubtful in a compound without N, O, F or Cl: in our tests Ce was trivalent in all 30 such compounds that had a gap and a measured structure, though most of their formulas ask for that. So the real crystal, if it exists, may have moments on Ce, and then a narrower gap or none, whatever the method's usual error."]}, "run_times": {"this_property": ["HSE06 single point with band energies (18 atoms, 60 k-points, bands at 4 k-points): 3.9 min on 32 vCPUs (Intel Xeon).", "HSE06 single point with band energies (18 atoms, 10 k-points, bands at 5 k-points): 1.8 min on 16 vCPUs (Intel Xeon).", "r²SCAN+SOC single point with band energies (18 atoms, 20 k-points, with a search for the band edges over many further k-points): 36 s on 16 vCPUs (Intel Xeon).", "HSE06+SOC single point with band energies (18 atoms, 10 k-points, bands at 3 k-points): 6.5 min on 32 vCPUs (Intel Xeon).", "Together these used 6.2 vCPU-hours."]}}